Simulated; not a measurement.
{"formula": "ZrNi4Ga2Al", "space_group": "R-3m", "property": "orbital make-up of the electronic states", "method": {"name": "r²SCAN, with Löwdin's projections of the states", "program": "our DFT code", "known_error": "In our tests on 61 crystals, our DFT code and VASP agreed within 0.05 eV on a centre and 1 point on a share nine times in ten, but another choice of orbitals often changes a share by 10 to 60% of itself, and typically moves a centre by 0.1 eV, or by 0.3 for an early metal's d and 0.7 for a metal's p."}, "notes": ["Our DFT code projects the states on free atoms' orbitals, made orthogonal by Löwdin's method, and our own script averages over energy, so counts and shares are approximate.", "A shell's centre is the mean energy of the middle 80% of its filled states, over all its element's atoms, and its marks are the means around their 10% and 90% points. Its count includes its share of the bonds, so a formally empty shell has one too.", "Energies are from the Fermi level, and states are counted down to −12 eV, or −17 for Zr 4d, Ga 4s, Ga 4p and Al 3p. A shell may have gaps between its marks, so its centre is a mean and needn't be a level. Weight in a distant band can pull a mark far out, and the centre too.", "Densities of states are of both spins, and are converged to about 5%, except beside narrow peaks and in dips. Those at the Fermi level are averaged over about 0.1 eV, so beside a steep edge they take in its tail.", "The rest of the states lies in shells that aren't named, such as most elements' outer s, or in no orbital, as between the atoms. Most metals' empty p shells aren't projected on, so their neighbours' counts and shares take in part of that weight."], "structure": {"cell": {"a": 4.026, "c": 22.541}, "sites": [["Zr", "3a", 0, 0, 0], ["Ni", "6c", 0, 0, 0.1301], ["Ni", "6c", 0, 0, 0.3968], ["Ga", "6c", 0, 0, 0.2467], ["Al", "3b", 0, 0, 0.5]], "relaxed_in": "r²SCAN", "starting_structure": "a calculated one from the Alexandria database"}, "values": {"filled_shells": {"Zr 4d": {"electrons_per_atom": 3.1, "centre_eV": -2.39, "lower_mark_eV": -5.5, "upper_mark_eV": -0.3}, "Ni 3d": {"electrons_per_atom": 8.9, "centre_eV": -2.22, "lower_mark_eV": -3.7, "upper_mark_eV": -1.1}, "Ga 4s": {"electrons_per_atom": 1.2, "centre_eV": -7.5, "lower_mark_eV": -9.7, "upper_mark_eV": -3.7}, "Ga 4p": {"electrons_per_atom": 2.6, "centre_eV": -3.76, "lower_mark_eV": -7.0, "upper_mark_eV": -0.9}, "Al 3p": {"electrons_per_atom": 2.3, "centre_eV": -4.83, "lower_mark_eV": -9.0, "upper_mark_eV": -1.6}}, "states_at_the_fermi_level_per_eV_per_atom": 0.6, "mean_states_per_eV_per_atom_in_ranges_from_the_fermi_level": {"−1.5 to 0 eV": 0.72, "−0.3 to 0 eV": 0.49, "0 to 0.3 eV": 0.58, "0 to 1.5 eV": 0.41}, "shares_at_the_fermi_level_percent": {"Ni 3d": 52, "Zr 4d": 21, "Ga 4p": 13, "Al 3p": 4, "Ga 4s": 2, "the rest": 8}, "states_at_the_fermi_level_per_eV_per_atom_of_its_element": {"Zr 4d": 1.01, "Ni 3d": 0.62, "Ga 4s": 0.047, "Ga 4p": 0.32, "Al 3p": 0.2}}, "ground_state": {"method": "r²SCAN", "program": "our DFT code", "energy_above_hull_meV_per_atom": 76, "magnetic_order": "none"}, "notes_on_the_results": {"notes": ["Within 1.5 eV of the Fermi level the density of states, per eV and atom and averaged over about 0.1 eV, is highest (2.13) at the lower end of that range. Within 1.5 eV of the Fermi level it is lowest (0.22) at +1.40 eV."]}, "run_times": {"this_property": ["Our DFT code, r²SCAN single point with density of states (8 atoms, 10×10×10 k-mesh, 19×19×19 k-mesh for the density of states): 24 s on 16 vCPUs (AMD EPYC)."]}}